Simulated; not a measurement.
{"formula": "BaInVF6", "space_group": "P3m1", "property": "relaxed structure and formation energy", "method": {"name": "r²SCAN+U (U = 1 eV on V)", "program": "dft", "known_error": "On oxides and halides with a U in our tests, it missed measured formation enthalpies by 0.03 eV per atom and volumes by 1% on average. Its competing phases and elements may have used any of our builds. Put on one zero, their energies agreed within 0.13 meV per atom in nine of ten, but about one magnetic run in fifty ended in another state."}, "notes": ["A learned potential took the relaxation's first steps, and DFT finished it. No distortion of lower symmetry was looked for, except any that an order of spins or orbitals brings, so the crystal may be unstable against one.", "The hull is built from a list of measured and predicted phases of these elements, in the same method. Most of those were relaxed by a learned potential and then loosely by DFT, which in a few left the potential's cell as it was.", "The energies of the metals with a U, and of O₂, F₂ and Cl₂, each have a shift that is fitted to measured formation enthalpies.", "In our tests on fluorides of Cr and Co, the method favoured the metal's higher valence by about 0.2 eV per metal atom, which bears on the energy above the hull.", "A label such as F1 counts that element's sites, in the structure's order.", "The formation energy is relative to bcc Ba, tetragonal In, V's fitted energy and F₂'s fitted energy.", "Our list of phases has no other structure of this formula, so none was compared.", "In our tests on five chlorides and bromides, the gap in r²SCAN with a U was up to 1.5 eV too narrow. We have tested no fluoride, whose gap may be several eV too narrow.", "r²SCAN+U can choose the wrong magnetic order, or give one to a crystal that really has none."], "caution": "Some of these results are doubtful; see the notes after them.", "structure": {"cell": {"a": 5.814, "c": 4.627}, "sites": [["Ba", "1a", 0, 0, 0], ["In", "1b", "1/3", "2/3", 0.4671], ["V", "1c", "2/3", "1/3", 0.685], ["F", "3d", 0.5075, 0.4925, 0.9221], ["F", "3d", 0.8346, 0.1654, 0.4743]], "relaxed_in": "r²SCAN+U (U = 1 eV on V)", "before_relaxation": {"source": "a calculated one from the Alexandria database", "space_group": "P3m1", "cell": {"a": 5.913, "c": 4.724}, "sites": [["Ba", "1a", 0, 0, 0], ["In", "1b", "1/3", "2/3", 0.4616], ["V", "1c", "2/3", "1/3", 0.6797], ["F", "3d", 0.5075, 0.4925, 0.9171], ["F", "3d", 0.8345, 0.1655, 0.468]]}}, "values": {"formation_energy_eV_per_atom": -3.237, "energy_above_hull_meV_per_atom": 49, "band_gap_eV": 1.75, "gap_is_direct": false, "least_direct_gap_eV": 1.81, "density_g_per_cm3": 5.11, "volume_Å3_per_atom": 15.05, "magnetic_order": "ferromagnetic", "kind_of_order_is_decided_in_this_method": false, "net_moment_μB_per_formula_unit": 2.0, "dimensions_of_bonding": 3, "is_polar": true, "nearest_neighbours_Å": {"V–F": 1.94, "In–F": 2.74, "Ba–F": 2.76}, "neighbours": {"Ba": "12 F (3 at 2.76, 6 at 2.93 and 3 at 2.95 Å) [BaF₁₂ anticuboctahedron]", "In": "12 F (3 at 2.74, 6 at 2.91 and 3 at 3.07 Å) [InF₁₂ anticuboctahedron]", "V": "6 F (3 at 1.94 and 3 at 1.95 Å) [VF₆ octahedron, angles 86 to 97°]", "F1": "1 V at 1.94 Å, 2 In at 2.74 and 3.07 Å and 2 Ba at 2.93 Å", "F2": "1 V at 1.95 Å, 2 Ba at 2.76 and 2.95 Å and 2 In at 2.91 Å"}, "shortest_distances_of_other_pairs_Å": {"In–V": 3.5, "Ba–V": 3.66, "Ba–In": 3.99}, "lowest_mixture_of_other_formulas": [{"formula": "BaV2F7", "space_group": "P2_1/c", "share_of_atoms": 0.556, "formation_energy_eV_per_atom": -3.487, "structure_is_by_analogy": true}, {"formula": "Ba3In2F12", "space_group": "P4/mbm", "share_of_atoms": 0.236, "formation_energy_eV_per_atom": -3.618, "structure_is_from": "the Materials Project"}, {"formula": "BaIn2F8", "space_group": "C2/m", "share_of_atoms": 0.153, "formation_energy_eV_per_atom": -3.236, "structure_is_from": "Alexandria"}, {"formula": "In", "share_of_atoms": 0.056}], "energy_above_that_mixture_meV_per_atom": 49}, "notes_on_the_results": {"notes": ["Another state ties with parallel spins, which are shown by convention.", "The lowest orders that were compared lie within 1 meV per magnetic atom of each other, so in this method the crystal would order only below about 10 K, if at all, unless other pairs of spins couple more strongly.", "Through its 12 F, Ba shares faces with 2 Ba, 6 In and 3 V, and corners with 6 Ba and 3 V. Through its 12 F, In shares faces with 6 Ba, 2 In and 3 V, and corners with 6 In and 3 V. Through its 6 F, V shares faces with 3 Ba and 3 In, and corners with 3 Ba and 3 In.", "The magnetic order is undecided, since the lowest states are too close to rank with confidence.", "The gap depends on the order: in r²SCAN+U and on the same k-points, another state, with opposed spins and no net moment, has a gap that is 0.10 eV wider.", "Occupations of the d shells' natural orbitals, out of 1 for each spin, with U = 1 eV on V: V, majority 0.99 × 2, 0.20 × 2, 0.11 and minority 0.18 × 2, 0.09, 0.08 × 2.", "The electrons with a U may settle in several states, and this is the lowest that a search found in this cell.", "The band gap is indirect, from K to Γ. Both edges of the gap belong to the majority spin. The least direct gap within one spin lies at K."]}, "run_times": {"relaxation_and_ground_state": ["The learned potential PET-OMat, first guess at the structure, which DFT may not use (9 atoms): 11 s on 4 vCPUs (AMD EPYC).", "r²SCAN+U single point, 11 runs: from 6 s (9 atoms, 60 k-points, light settings) to 25 s (9 atoms, 384 k-points, spin-polarised) on 4 vCPUs (AMD EPYC), summing to 2.4 min.", "r²SCAN+U single point (18 atoms, 192 k-points, spin-polarised): 45 s on 16 vCPUs (AMD EPYC).", "r²SCAN+U search for the lowest filling of the orbitals, 2 runs (9 atoms, spin-polarised, light settings): 11 s (36 k-points) and 22 s (3×3×3 k-mesh) on 4 vCPUs (AMD EPYC).", "r²SCAN+U relaxation (9 atoms, 80 k-points, spin-polarised, 6 steps): 21 s on 4 vCPUs (AMD EPYC).", "r²SCAN+U single point with band energies (9 atoms, 384 k-points, bands at 70 k-points, spin-polarised): 14 s on 16 vCPUs (AMD EPYC).", "r²SCAN+U single point with band energies (9 atoms, 384 k-points, bands at 22 k-points, spin-polarised): 29 s on 4 vCPUs (AMD EPYC).", "Together these used 31 vCPU-minutes."]}}